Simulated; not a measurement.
{"formula": "Ni6Ir2Si", "space_group": "C2/m", "property": "plasma frequency and Fermi velocity", "method": {"name": "r²SCAN", "program": "The DFT code and BoltzTraP2 26.3.1", "known_error": "In our tests on 28 metals, its plasma frequencies missed the measured ones by 13% in the median and were mostly too high, most of all in the magnets Fe and FeSn, at 1.7 and 2.6 times the measured."}, "notes": ["BoltzTraP2 interpolated the bands from 12470 irreducible k-points. The sums over the Fermi surface are at 300 K, without spin–orbit coupling. The plasma frequency is Drude's, unscreened. All electrons are taken to have one mean free path λ, which isn't calculated. Correlations that make electrons heavier are left out.", "These are the figures of the magnetic order that is given, and can change much with that order.", "The remaining notes are on the crystal's structure and ground state.", "r²SCAN can give a metal moments that are too large, or that the real one lacks, and can choose the wrong order."], "structure": {"cell": {"a": 11.071, "b": 3.572, "c": 5.566, "beta": 109.64}, "sites": [["Ni", "4i", 0.1144, 0, 0.6744], ["Ni", "4i", 0.2235, 0, 0.3319], ["Ni", "4i", 0.3277, 0, 0.0014], ["Ir", "4i", 0.4446, 0, 0.6798], ["Si", "2a", 0, 0, 0]], "relaxed_in": "r²SCAN", "starting_structure": "a calculated one from the Alexandria database"}, "values": {"plasma_frequency_eV": 3.91, "rms_fermi_velocity_1e5_m_per_s": 2.79, "resistivity_times_mean_free_path_1e-16_ohm_m2": 11.0, "lowest_plasma_frequency_eV": 3.51, "highest_plasma_frequency_eV": 4.33, "resistivity_times_mean_free_path_along_best_axis_1e-16_ohm_m2": 9.66, "resistivity_times_mean_free_path_along_worst_axis_1e-16_ohm_m2": 13.3, "spin_polarisation_of_current_percent": 42}, "ground_state": {"method": "r²SCAN", "program": "dft", "energy_above_hull_meV_per_atom": 65, "magnetic_order": "ferromagnetic"}, "notes_on_the_results": {"notes": ["The plasma frequency is 4.33 eV along b, 3.83 at 7° from the normal to the bc plane and 3.51 at 7° from c, with a root mean square of 3.91.", "The resistivity times λ is 9.66 × 10⁻¹⁶ Ω m² along b, 10.8 at 3° from a and 13.3 at 3° from the normal to the ab plane, with a harmonic mean of 11.0.", "The mean plasma frequency is 3.29 eV for the majority spin and 2.11 eV for the minority spin, which add in squares. In these sums the two spins have 0.25 and 0.61 states per eV and atom, with root-mean-square velocities of 4.36 and 1.79 × 10⁵ m/s. With one relaxation time, the current's spin polarisation is 42%, in favour of the majority spin."]}, "run_times": {"this_property": ["r²SCAN single point with band energies, 46 runs (9 atoms, 1,024 k-points, spin-polarised): from 23 s (bands at 491 k-points) to 88 s (bands at 287 k-points) on 16 vCPUs, summing to 31 min.", "BoltzTraP2, band interpolation and Boltzmann transport, 3 runs (9 atoms, 16 bands): from 12 s (218 irreducible k-points) to 25 s (1,598 irreducible k-points) on 4 vCPUs (Intel Xeon), summing to 50 s.", "BoltzTraP2, band interpolation and Boltzmann transport, 2 runs (9 atoms, 16 bands): 60 s (4,424 irreducible k-points) and 8.7 min (12,470 irreducible k-points) on 32 vCPUs (Intel Xeon).", "Together these used 14 vCPU-hours."]}}